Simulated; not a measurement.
{"title": "Selective deposition: HfCp₂Cl₂ [dichlorobis(cyclopentadienyl)hafnium] on a layer of the inhibitor SiMe₃(NMe₂) [(dimethylamino)trimethylsilane] on amorphous HfO₂ with 6.7 OH per nm²", "layer": {"each_molecule_binds_by": "SiMe₃(NMe₂) + H* → SiC₃H₉* + C₂H₇N", "note": "The layer is taken as given here, whether or not it would form and last at a process's temperature."}, "notation": "A star marks what is bound to the surface, and an inhibitor's group is written as its formula in square brackets.", "series": [{"series": "Selective deposition: HfCp₂Cl₂ [dichlorobis(cyclopentadienyl)hafnium] on a layer of SiMe₃(NMe₂) [(dimethylamino)trimethylsilane] on each surface", "what_changes": "the surface"}, {"series": "Selective deposition: each precursor on a layer of SiMe₃(NMe₂) [(dimethylamino)trimethylsilane] on amorphous HfO₂ with 6.7 OH per nm²", "what_changes": "the precursor"}, {"series": "Selective deposition: HfCp₂Cl₂ [dichlorobis(cyclopentadienyl)hafnium] on a layer of each inhibitor on amorphous HfO₂ with 6.7 OH per nm²", "what_changes": "the inhibitor"}], "method": {"slab": "The slab was cut from a glass that the learned potential PET-MAD-S 1.6 quenched from the melt, and that r²SCAN+rVV10 relaxed to zero stress. Its lower part is held, and carries three split water molecules. That potential placed the water, and annealed the slab, and r²SCAN+rVV10 then chose among several forms. Learned potentials proposed the layer's packing. For this record DFT relaxed all but the 49 held atoms of the slab's 141 (Hf₂₈Si₃C₉H₃₈O₆₃), in a periodic cell of 11.05 by 10.82 Å at 92° (1.19 nm²) that is 32.5 Å high. Those atoms and that height are the full layer's.", "dft": "Plane-wave PAW DFT, with a cutoff of 540 eV (around which the plane waves fade out), the Γ point alone, Gaussian smearing of 0.01 eV and a dipole correction. Each gas is one molecule in a box, at the same cutoff. Structures were converged on r²SCAN+rVV10's own forces, to 0.05 eV/Å, or at worst 0.1, unless a doubt says otherwise, by our optimiser, in which a learned potential only chooses the next point. Each energy is then a single point with a search for lower electronic states, magnetic ones included. The values in HSE06-D3(BJ), optB88-vdW, rev-vdW-DF2 and ωB97M-V are such single points on r²SCAN+rVV10's structures, and not those methods' own minima or saddles.", "search": "The structures were proposed by the potential PET-MAD (PET-MAD-S 1.6, learned from r²SCAN without spin), with D3(BJ) added. For binding, the whole precursor was dropped on the layer from up to 32 starts, and the lowest were briefly annealed with the layer. A reaction's own start counts as bound too, unless the potential's way in to it has a hump that would hinder it. A lower start behind such a hump is noted, or listed as a reaction if it binds by over 1.8 eV. Each search's energies count from the lowest, in DFT, of a few forms of the layer alone, among them any lower one that it had itself made. These reactions were searched, unless a note says otherwise: the sort that is fastest on the clean face and up to two others, at the roomiest places that the layer leaves, and the likeliest of a few sorts of attack on the inhibitor. For each, the precursor was lowered into the layer from up to 32 starts, held with its bonds half made, and annealed. The lowest structures were climbed to saddles, or scanned along those bonds. Where the top was low, the precursor was also drawn back out by stages, to look for a higher point on its way in. DFT then converged the best path's top and its products, but didn't follow the path between them. A saddle has a negative curvature in DFT along the reacting bonds, and may have soft unstable motions besides. Where none was reached, the top is a structure that springs held, without the springs' energy, which can lie above or below the true saddle. Where the way in has a top too, the values are for the one whose free energy at 500 K is estimated to be higher, and each rate takes whichever is higher by its own method and temperature. A second learned potential also annealed some of the best structures, and its structure is used where DFT found that clearly lower. A lower pose or path, or another reaction altogether, may exist.", "states": "All of these are r²SCAN+rVV10's, unless a key names another method. An atom's number is its place in the cell, and a bonded neighbour is any atom within about 1.3 times the sum of the covalent radii, which at a saddle can be a mere contact. Energies count from the surface before the step, with any arriving gas far away. A slab's gap and edges are those of the whole thin slab at its k-points, surface states and underside included, so they aren't the material's own. The dipole is the whole cell's, and is positive where its positive end is on top. The room above a site is the mean distance to the inhibitors' nearest heavy atom from points 1.5, 3 and 4.5 Å above it, each counted up to 6 Å. Positions are those of the precursor and the atoms that hold it, with the vacuum along +z.", "rates": "Rates are by transition-state theory, from each named method's energies on r²SCAN+rVV10's structures, with a value for each temperature. The spread is the range of the methods' logarithms. rev-vdW-DF2 and optB88-vdW are close kin, so their agreement shows little. Gases are ideal, with their translation, rigid rotation, symmetry number and spin. Estimated vibrations come from a rule of ours, which turns a gas's rigid motions into soft vibrations and is fitted to calculated ones, so their prefactors are only typical ones. On 919 calculated states, most of them outside that fit, it misses the free energy's thermal part by 12% on average (about 13-fold in a rate at 280 °C), and by far more with bulky ligands, so it's shifted to match a like calculated state where there is one. For a bulky precursor that is bonded or reacting on an insulator's layer, that shift instead comes from fits of ours to how tightly its structure is held, made on about 4,000 calculated states. With each face left out in turn, they miss those states' thermal part by 5% on average (about threefold in a rate at 250 °C). They're less sure in the most crowded states, and at a top that is no saddle. Every site is taken to cover 0.2 nm², to match the calculated one, to ignore its neighbours and to trap each molecule that strikes it while it's empty. Desorption follows from that by detailed balance. “At once” marks a constant over kT/h, about 10¹³ s⁻¹, where this theory fails and no spread is given. A reaction's rate is how fast an unreacted site is converted for good, if that were its only reaction. A product can fall back until its by-product leaves, or until a further step uses it up, which is assumed to take a second. Only the time that a site spends unreacted is counted, so a rate can exceed that step's. The rate includes the wait for a molecule, so it can't exceed the collisions, and methods that all reach that limit may still differ on the barrier. Tunnelling, other conformers and a weakly bound molecule's free gliding are left out, so the spread isn't the whole error. These are single steps on an ideal face, and not rates of growth."}, "known_errors": ["A second check judged r²SCAN+rVV10's mean errors by pass marks that we fixed beforehand. Its measurements are mostly of small molecules, and its desorptions mostly of weakly bound ones, near 200 K. The 55 free-energy barriers to desorption from metals were 22% off, mostly too high, which passes, but is no better than guessing one value for all (rev-vdW-DF2 was 30% off, mostly too low, and misses). Without Au and Ag r²SCAN+rVV10's error is 32%, which would miss. The 31 on bare oxides and graphite were 18% off, which passes (rev-vdW-DF2 was 29% off, and misses). The 20 prefactors of desorption were 1.5 decades off, mostly too high, which only just passes, but is no better than guessing one value for all. The 16 free-energy barriers to a first reaction on metals were 26% off, mostly too low, which misses (rev-vdW-DF2 was 26% off, mostly too low, and misses). The 14 free-energy barriers to a layer's decomposition on metals were 51% off, mostly too high, which misses, and is no better than guessing one value for all (rev-vdW-DF2 was 50% off, and misses). The worst was four times too high, in a perfect layer that left its fragments no free site, and 3 more layers gave no value. The 10 chances that a precursor reacts at a collision were 4.2 decades off, too high in 8, which misses, and is no better than guessing one value for all (rev-vdW-DF2 was 4.0 decades off, too high in 8, and misses). About half of those references are our estimates from the dose that saturates a face, whereas the calculation is for its best site. The 12 chances that H₂ or CH₄ reacts at a collision with a metal were 1.6 decades off, too high in 12, which passes (rev-vdW-DF2 was 1.0 decades off, too high in 10, and passes). The 43 full layers' densities were 27% off, which misses. On metals the outcome was right for 42 of 43 molecules that react on heating, and 18 of 27 that leave whole, which misses. Another 5 of its slowest cases hadn't ended. No rate was checked for a precursor of Mo, Ru or Hf, on a native oxide, or for any precursor on a layer.", "The layer is one packing in a small periodic cell, on an ideal slab, and a missing molecule repeats in every cell. A real layer has a range of gaps, and boundaries and dirt, and can spread aside to make room. A co-reactant can also change it, as by hydrolysing a silane's remaining ligands. So these numbers don't say whether a real film grows. No barrier in a layer has been checked against a measurement.", "Forty cases on layers were searched again, from another seed and with twice the effort. In r²SCAN+rVV10, 76 bound states moved by 0.06 eV on average (5% of the binding), and three were lower by 0.2 to 0.9 eV. 126 reactions' tops moved by 0.15 eV (13% of their mean distance from the gas's level): 12 were lower by 0.2 to 1.3 eV, and 14 higher by 0.2 to 1.0. Both searches share their potentials and their rules for sites, and can miss the same path.", "Outside the rates, energies are electronic ones, extrapolated to no smearing, with no zero-point, thermal or entropy terms and no spin–orbit coupling. They hold for this slab and coverage, and the slab's size wasn't varied for this case.", "These are calculated steps on ideal slabs, and no forecast of whether or where a film grows, even where the methods agree. A rule that we built on such steps called 22 of 50 published cases of selective deposition rightly (44%), where always saying “no selectivity” gets 25."], "doubts": ["This is one patch of 1.2 nm² of one glass, whose sites differ from each other and from other patches'."], "on_the_layer_with_one_molecule_missing": {"the_layer_alone": {"room_above_the_roomiest_site_Å": 4.4, "gap_eV": {"r²SCAN+rVV10": 4.33, "HSE06-D3(BJ)": 5.29}, "band_edges_from_the_vacuum_eV": {"r²SCAN+rVV10": {"highest_filled": -5.56, "lowest_empty": -1.23}, "HSE06-D3(BJ)": {"highest_filled": -6.25, "lowest_empty": -0.97}}, "dipole_e_Å": 0.58}, "binding": {"value": {"quantity": "adsorption energy of the whole precursor, which is negative where it binds", "eV": {"r²SCAN+rVV10": -1.06, "HSE06-D3(BJ)": -1.33, "optB88-vdW": -1.31, "rev-vdW-DF2": -0.95, "ωB97M-V": -1.24}, "agreement": "The slab's 5 methods with dispersion agree on the sign, and span 0.38 eV, or 36% of r²SCAN+rVV10's value."}, "held_by": "hydrogen bonding of its Cl to the face's H", "shortest_distances_Å": {"its Cl to the face's H": 2.44}, "height_of_its_Hf_above_the_undisturbed_layer's_highest_heavy_atom_Å": -0.7, "bader_charge_of_the_bound_molecule_e": 0.01}, "reactions": [{"sort": "exchange of its Cl with the face's O–H", "equation": "O–H* + HfCp₂Cl₂ → O–Hf(C₅H₅)₂Cl* + HCl"}, {"sort": "exchange of its C₅H₅ with the face's O–H", "equation": "O–H* + HfCp₂Cl₂ → O–Hf(C₅H₅)Cl₂* + CpH"}, {"sort": "an attack across the Si–O bond that anchors the inhibitor", "equation": "O–[C₃H₉Si]* + HfCp₂Cl₂ → O–Hf(C₅H₅)₂Cl* + [C₃H₉Si]Cl", "outcome": "DFT converged a saddle, which in the learned potential leads from the whole precursor to the products. On the way in between the inhibitors, the potential found no hump that lay above both its own top of the reaction and a level 1.1 eV under the gas.", "values": [{"quantity": "energy of the saddle, from the layer and the gas apart", "eV": {"r²SCAN+rVV10": 1.82, "HSE06-D3(BJ)": 1.69, "optB88-vdW": 1.53, "rev-vdW-DF2": 1.87, "ωB97M-V": 1.59}, "agreement": "The slab's 5 methods with dispersion agree on the sign, and span 0.34 eV, or 19% of r²SCAN+rVV10's value."}, {"quantity": "barrier, from the bound precursor to the saddle", "eV": {"r²SCAN+rVV10": 2.88, "HSE06-D3(BJ)": 3.02, "optB88-vdW": 2.84, "rev-vdW-DF2": 2.82, "ωB97M-V": 2.84}, "agreement": "The slab's 5 methods with dispersion span 0.20 eV, or 7% of r²SCAN+rVV10's value."}, {"quantity": "reaction energy with all the products on the surface, from the layer and the gas apart", "eV": {"r²SCAN+rVV10": -0.67, "HSE06-D3(BJ)": -0.94, "optB88-vdW": -0.97, "rev-vdW-DF2": -0.55, "ωB97M-V": -0.82}, "agreement": "The slab's 5 methods with dispersion agree on the sign, and span 0.42 eV, or 63% of r²SCAN+rVV10's value."}, {"quantity": "reaction energy with its last product in the gas, from the layer and the gas apart", "eV": {"r²SCAN+rVV10": -0.01, "HSE06-D3(BJ)": -0.08, "optB88-vdW": -0.09, "rev-vdW-DF2": 0.05, "ωB97M-V": -0.05}, "agreement": "The slab's 5 methods with dispersion disagree on the sign, and span 0.14 eV."}], "states": [{"state": "the reaction's top", "energy_eV": 1.82, "lengths_Å": {"Si117–Cl151": 2.27, "Hf130–O102": 2.17, "Si117–O102": 2.14, "Hf130–Cl151": 2.68}, "height_of_its_Hf_above_the_undisturbed_layer's_highest_heavy_atom_Å": -1.4, "bonded_neighbours_Å": {"O102": "Si117 2.14, Hf55 2.17, Hf130 2.17", "Cl151": "Si117 2.27, Hf130 2.68"}, "bader_charges_e": {"O102": -1.41, "Si117": 2.9, "Hf130": 2.32, "Cl151": -0.75}, "gap_eV": {"r²SCAN+rVV10": 3.62, "HSE06-D3(BJ)": 4.66}, "dipole_e_Å": 0.72}, {"state": "the products on the surface", "energy_eV": -0.67, "lengths_Å": {"Si117–Cl151": 2.1, "Hf130–O102": 1.9, "Si117–O102": 6.84, "Hf130–Cl151": 4.91}, "height_of_its_Hf_above_the_undisturbed_layer's_highest_heavy_atom_Å": -1.7, "bonded_neighbours_Å": {"O102": "Hf130 1.90, Hf55 2.03", "Cl151": "Si117 2.10"}, "bader_charges_e": {"O102": -1.27, "Si117": 2.95, "Hf130": 2.33, "Cl151": -0.81}, "gap_eV": {"r²SCAN+rVV10": 3.74, "HSE06-D3(BJ)": 4.81}, "dipole_e_Å": 0.73}, {"state": "the surface without what leaves", "energy_eV": -0.01, "lengths_Å": {"Hf130–O102": 1.9}, "height_of_its_Hf_above_the_undisturbed_layer's_highest_heavy_atom_Å": -1.7, "bonded_neighbours_Å": {"O102": "Hf130 1.90, Hf55 2.04"}, "bader_charges_e": {"O102": -1.27, "Hf130": 2.33}, "gap_eV": {"r²SCAN+rVV10": 3.69, "HSE06-D3(BJ)": 4.74}, "dipole_e_Å": 0.9}]}], "not_searched": ["The clean face's reaction HfCp₂Cl₂ → HfC₁₀H₁₀Cl* + Cl* wasn't searched here.", "The clean face's reaction HfCp₂Cl₂ → Hf(C₅H₅)₂Cl* + Cl* wasn't searched here."], "rates": {"celsius": [150, 250, 350], "gas_pressure_Pa": 10, "log10_collisions_with_a_site_per_second": [4.1, 4.1, 4.0], "the_whole_molecule": {"vibrations": "estimated", "entropy_of_adsorption_J_per_mol_K_at_250_C_and_1_bar": -187, "desorption": {"log10_prefactor_per_second_at_250_C": 17.6, "arrhenius_activation_energy_eV_at_250_C": {"r²SCAN+rVV10": 0.95, "rev-vdW-DF2": 0.83, "optB88-vdW": 1.19, "HSE06-D3(BJ)": 1.22, "ωB97M-V": 1.13}, "log10_rate_constant_per_second": {"r²SCAN+rVV10": [6.3, 8.5, 10.0], "rev-vdW-DF2": [7.7, 9.6, 10.9], "optB88-vdW": [3.4, 6.1, 8.0], "HSE06-D3(BJ)": [3.1, 5.9, 7.8], "ωB97M-V": [4.2, 6.8, 8.5], "spread": [4.6, 3.7, 3.1]}}, "log10_share_of_sites_taken_if_it_did_not_react": {"r²SCAN+rVV10": [-2.2, -4.4, -5.9], "rev-vdW-DF2": [-3.6, -5.6, -6.9], "optB88-vdW": [-0.1, -2.1, -3.9], "HSE06-D3(BJ)": [0.0, -1.8, -3.7], "ωB97M-V": [-0.3, -2.7, -4.4], "spread": [3.6, 3.8, 3.2]}}, "reactions": [{"equation": "O–H* + HfCp₂Cl₂ → O–Hf(C₅H₅)₂Cl* + HCl"}, {"equation": "O–H* + HfCp₂Cl₂ → O–Hf(C₅H₅)Cl₂* + CpH"}, {"equation": "O–[C₃H₉Si]* + HfCp₂Cl₂ → O–Hf(C₅H₅)₂Cl* + [C₃H₉Si]Cl, where the inhibitor's group is in square brackets", "vibrations": "estimated", "over_its_transition_state_from_the_bound_molecule": {"log10_prefactor_per_second_at_250_C": 10.9, "log10_rate_constant_per_second": {"r²SCAN+rVV10": [-23.1, -16.6, -12.2], "rev-vdW-DF2": [-22.4, -16.0, -11.7], "optB88-vdW": [-22.6, -16.2, -11.8], "HSE06-D3(BJ)": [-24.8, -18.0, -13.3], "ωB97M-V": [-22.6, -16.2, -11.8], "spread": [2.4, 2.0, 1.6]}}, "log10_rate_per_site_per_second_if_it_were_the_only_reaction": {"r²SCAN+rVV10": [-25.3, -21.1, -18.1], "rev-vdW-DF2": [-26.0, -21.6, -18.6], "optB88-vdW": [-22.7, -18.3, -15.8], "HSE06-D3(BJ)": [-24.9, -19.8, -17.1], "ωB97M-V": [-22.9, -18.9, -16.3], "spread": [3.3, 3.3, 2.8]}}]}}, "run_times": ["annealing of the layer with the learned potential PET-MAD and D3(BJ), 2 runs (129 to 141 atoms): 707 to 1,006 s each on 16 vCPUs (AMD EPYC).", "search for the precursor's poses on the layer with the learned potential PET-MAD and D3(BJ), 2 runs (152 to 164 atoms): 538 to 1,046 s each on 16 vCPUs (AMD EPYC, Intel Xeon).", "search for the precursor's reaction in the layer with the learned potential PET-MAD and D3(BJ), 6 runs (152 to 164 atoms): 2,655 to 3,375 s each on 16 vCPUs (AMD EPYC, Intel Xeon).", "r²SCAN+rVV10 relaxation of a molecule in the DFT code, with the learned potential PET-MAD choosing the steps (23 atoms): 36 s on 16 vCPUs (AMD EPYC).", "r²SCAN+rVV10 single point of a molecule in the DFT code, with a search for lower electronic states (23 atoms): 37 s on 16 vCPUs (AMD EPYC).", "r²SCAN+rVV10 relaxation, with the learned potential PET-MAD choosing the steps, 24 runs (129 to 164 atoms): 34 to 768 s each on 16 vCPUs (AMD EPYC, Intel Xeon).", "anneals by molecular dynamics, and relaxations with a learned potential, and not DFT, 8 runs (152 to 164 atoms): 69 to 200 s each on one shared H100.", "r²SCAN+rVV10 single point, with a search for lower electronic states, 21 runs (129 to 164 atoms): 122 to 1,276 s each on 16 vCPUs (AMD EPYC, Intel Xeon).", "r²SCAN+rVV10 search for a saddle in the DFT code, with the learned potential PET-MAD choosing the steps, 8 runs (152 to 164 atoms): 137 to 1,134 s each on 16 vCPUs (AMD EPYC, Intel Xeon).", "r²SCAN+rVV10 relaxation of a molecule in the DFT code, with the learned potential PET-MAD choosing the steps, 4 runs (2 to 14 atoms): 15 to 141 s each on 8 vCPUs (AMD EPYC, Intel Xeon).", "r²SCAN+rVV10 single point of a molecule in the DFT code, with a search for lower electronic states, 4 runs (2 to 14 atoms): 16 to 161 s each on 8 vCPUs (AMD EPYC, Intel Xeon).", "rev-vdW-DF2 single point, with a search for lower electronic states, 4 runs (129 to 153 atoms): 66 to 134 s each on 16 vCPUs (AMD EPYC, Intel Xeon).", "optB88-vdW single point, with a search for lower electronic states, 4 runs (129 to 153 atoms): 83 to 222 s each on 16 vCPUs (AMD EPYC, Intel Xeon).", "HSE06-D3(BJ) single point, with a search for lower electronic states, 2 runs (129 to 141 atoms): 21 to 26 s each on one H100.", "ωB97M-V single point, with a search for lower electronic states, 2 runs (129 to 141 atoms): 46 to 47 s each on one H200.", "rev-vdW-DF2 single point of a molecule in the DFT code, with a search for lower electronic states (23 atoms): 25 s on 16 vCPUs (AMD EPYC).", "optB88-vdW single point of a molecule in the DFT code, with a search for lower electronic states (23 atoms): 30 s on 16 vCPUs (AMD EPYC).", "HSE06-D3(BJ) single point of a molecule in the DFT code, with a search for lower electronic states (23 atoms): 10 s on one H200.", "ωB97M-V single point of a molecule in the DFT code, with a search for lower electronic states (23 atoms): 17 s on one H200.", "rev-vdW-DF2 single point of a molecule in the DFT code, with a search for lower electronic states, 4 runs (2 to 14 atoms): 15 to 26 s each on 8 vCPUs (AMD EPYC).", "optB88-vdW single point of a molecule in the DFT code, with a search for lower electronic states, 4 runs (2 to 14 atoms): 11 to 84 s each on 8 vCPUs (AMD EPYC, Intel Xeon).", "HSE06-D3(BJ) single point of a molecule in the DFT code, with a search for lower electronic states, 4 runs (2 to 14 atoms): 14 to 109 s each on 8 vCPUs (AMD EPYC, Intel Xeon).", "ωB97M-V single point of a molecule in the DFT code, with a search for lower electronic states, 4 runs (2 to 14 atoms): 35 to 274 s each on 8 vCPUs (AMD EPYC, Intel Xeon).", "rev-vdW-DF2 single points on 8 structures in the DFT code, with a search for lower electronic states (164 atoms): 1,130 s on 16 vCPUs (Intel Xeon).", "optB88-vdW single points on 8 structures in the DFT code, with a search for lower electronic states (164 atoms): 549 s on 16 vCPUs (AMD EPYC).", "HSE06-D3(BJ) single points on 8 structures in the DFT code, with a search for lower electronic states (164 atoms): 4,456 s on 16 vCPUs (AMD EPYC).", "ωB97M-V single points on 8 structures in the DFT code, with a search for lower electronic states (164 atoms): 21,818 s on 16 vCPUs (Intel Xeon).", "r²SCAN+rVV10 held relaxation, with the learned potential PET-MAD choosing the steps, 2 runs (152 atoms): 90 to 117 s each on 16 vCPUs (AMD EPYC).", "HSE06-D3(BJ) single point, with a search for lower electronic states (129 atoms): 19 s on one H200.", "ωB97M-V single point, with a search for lower electronic states (129 atoms): 49 s on one H100.", "rev-vdW-DF2 single points on 9 structures in the DFT code, with a search for lower electronic states (152 atoms): 594 s on 16 vCPUs (AMD EPYC).", "optB88-vdW single points on 9 structures in the DFT code, with a search for lower electronic states (152 atoms): 848 s on 16 vCPUs (Intel Xeon).", "HSE06-D3(BJ) single points on 9 structures in the DFT code, with a search for lower electronic states (152 atoms): 189 s on one H100.", "ωB97M-V single points on 9 structures in the DFT code, with a search for lower electronic states (152 atoms): 14,296 s on 16 vCPUs (AMD EPYC).", "HSE06-D3(BJ) single point, with a search for lower electronic states (153 atoms): 850 s on 16 vCPUs (Intel Xeon).", "ωB97M-V single point, with a search for lower electronic states (153 atoms): 1,804 s on 16 vCPUs (AMD EPYC)."]}